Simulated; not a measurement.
{"formula": "C4H7Al3FN2O12P3", "space_group": "P-1", "property": "band gap", "method": {"name": "HSE06, without phonons or spin–orbit coupling, but for the values that name the coupling", "program": "dft"}, "notes": ["Coordinates of k are in the reciprocal axes of the conventional cell."], "values": {"band_gap_eV": 6.14, "gap_type": "direct", "valence_top_at": "zone-boundary point k = (0, 0.5, 0.5)", "conduction_bottom_at": "zone-boundary point k = (0, 0.5, 0.5)", "least_direct_gap_eV": 6.14, "band_gap_with_spin_orbit_eV": 6.14}, "structure": {"cell": {"a": 9.107, "b": 9.139, "c": 9.237, "alpha": 86.78, "beta": 76.8, "gamma": 89.73}, "sites": [["Al", "2i", 0.1093, 0.3816, 0.156], ["Al", "2i", 0.1293, 0.1525, 0.5763], ["Al", "2i", 0.3652, 0.5637, 0.5839], ["C", "2i", 0.2697, 0.8508, 0.0104], ["C", "2i", 0.2915, 0.9209, 0.1303], ["C", "2i", 0.4854, 0.7761, 0.0575], ["C", "2i", 0.4966, 0.9193, 0.2751], ["P", "2i", 0.1227, 0.8164, 0.5971], ["P", "2i", 0.1256, 0.382, 0.8229], ["P", "2i", 0.3323, 0.3503, 0.3523], ["O", "2i", 0.0121, 0.7454, 0.7329], ["O", "2i", 0.0357, 0.5579, 0.1573], ["O", "2i", 0.0483, 0.8265, 0.4631], ["O", "2i", 0.1424, 0.2502, 0.7271], ["O", "2i", 0.1543, 0.9724, 0.6364], ["O", "2i", 0.1482, 0.3223, 0.9754], ["O", "2i", 0.24, 0.502, 0.7611], ["O", "2i", 0.2651, 0.4633, 0.4626], ["O", "2i", 0.2691, 0.7352, 0.5596], ["O", "2i", 0.2709, 0.1961, 0.4172], ["O", "2i", 0.2827, 0.3789, 0.204], ["O", "2i", 0.4951, 0.6527, 0.6886], ["N", "2i", 0.3916, 0.7613, 0.9676], ["N", "2i", 0.427, 0.8728, 0.1572], ["H", "2i", 0.1795, 0.8571, 0.9526], ["H", "2i", 0.2239, 0.9992, 0.1988], ["H", "2i", 0.4165, 0.703, 0.872], ["H", "2i", 0.3864, 0.1151, 0.7501], ["H", "2i", 0.4374, 0.8677, 0.3814], ["H", "2i", 0.49, 1.0379, 0.279], ["H", "2i", 0.4081, 0.2785, 0.95], ["F", "2i", 0.4842, 0.3952, 0.5867]], "relaxed_in": "r²SCAN+rVV10", "starting_structure": "a measured one from the Crystallography Open Database"}, "ground_state": {"method": "r²SCAN+rVV10", "program": "dft", "energy_above_hull_meV_per_atom": 90, "band_gap_eV": 5.19, "magnetic_order": "none"}, "notes_on_the_results": {"notes": ["The valence bands are as high at the zone-boundary point k = (0, 0.5, 0), to within 0.01 eV.", "Spin–orbit coupling doesn't change the gap in r²SCAN on this structure, and so is taken not to change HSE06's."], "on_the_method": {"known_error": "In our tests on 19 crystals other than halides to which it gave over 6 eV, HSE06 missed the measured gap, mostly an edge of absorption, by 0.65 eV on average, and was usually too narrow."}}, "run_times": {"this_property": ["HSE06 single point with band energies (64 atoms, 8 k-points, bands at 4 k-points): 36 s on 32 vCPUs (AMD EPYC).", "r²SCAN single point, 2 runs (64 atoms): 11 s (18 k-points) and 33 s (60 k-points) on 16 vCPUs (AMD EPYC).", "r²SCAN single point with band energies, 2 runs (64 atoms, 18 k-points): 17 s (bands at 22 k-points) and 29 s (bands at 69 k-points) on 16 vCPUs (AMD EPYC).", "r²SCAN+SOC single point with band energies (64 atoms, 18 k-points, with a search for the band edges over many further k-points): 50 s on 16 vCPUs (AMD EPYC).", "Together these used 57 vCPU-minutes.", "Of these, the runs added for a study of the band edges with spin–orbit coupling (methods run: r²SCAN, r²SCAN+SOC) used 37 vCPU-minutes.", "A calculation may also rest on runs that weren't added for it."]}}